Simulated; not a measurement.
{"formula": "TiAg", "space_group": "P4/nmm", "property": "vacancy", "of": {"defect": "Ag vacancy", "charge": 0}, "method": {"name": "r²SCAN supercell, relaxed in a fixed cell", "program": "dft", "known_error": "In 25 pure metals the vacancy's energy was 0.3 eV from the measured one on average and up to 1.1 eV off; no alloy or metallic compound was checked, and of magnetic compounds only two oxides, whose O vacancies were 0.3 and 0.9 eV too high."}, "notes": ["It is in a supercell of 48 atoms that repeats every 10.0 Å.", "In the compound the chemical potential of Ag is at most its element's, and wherever it is lower, the vacancy costs less by as much."], "structure": {"origin_choice": 2, "cell": {"a": 2.898, "c": 8.16}, "sites": [["Ti", "2c", 0.25, 0.25, 0.1158], ["Ag", "2c", 0.25, 0.25, 0.6274]], "relaxed_in": "r²SCAN", "starting_structure": "a calculated one from the Materials Project"}, "values": {"formation_energy_with_its_atom_put_in_its_element_eV": 1.18, "the_same_with_no_atom_moved_eV": 1.22, "element_as": "fcc Ag (space group Fm-3m)", "change_of_net_moment_muB": 0.0}, "ground_state": {"method": "r²SCAN", "program": "dft", "energy_above_hull_meV_per_atom": 0, "magnetic_order": "none"}, "notes_on_the_results": {"notes": ["Relaxing moves the nearest atoms: 8 Ag by 0.05 Å inwards on average; 4 Ti by under 0.01 Å on average.", "A learned potential (PET-OMat) gave DFT its first guess, and found no other low minimum by pushing the atoms around this vacancy."]}, "run_times": {"this_property": ["The learned potential PET-OMat, relaxations of a supercell with a vacancy (47 atoms, 1 defect position): 19 s on 16 vCPUs (Intel Xeon).", "r²SCAN relaxation in a fixed cell, 2 runs (24 k-points, 4 steps): 4.7 min (47 atoms) and 6.1 min (48 atoms) on 16 vCPUs.", "r²SCAN single point, 5 runs: from 32 s (4 atoms, 2,304 k-points) to 15 min (47 atoms, 192 k-points) on 16 vCPUs, summing to 33 min.", "r²SCAN single point (4 atoms, 288 k-points): 6 s on 4 vCPUs (AMD EPYC).", "Together these used 12 vCPU-hours.", "Its runs, timed or not, include those on the perfect crystal, but not any shared ones behind its element's energy."]}}